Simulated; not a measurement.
{"formula": "Ni2ZnP", "space_group": "Pnma", "property": "electric field gradients and quadrupole couplings", "method": {"name": "r²SCAN", "program": "our DFT code", "known_error": "In our tests on 74 crystals, 83 quadrupole couplings of various elements lay typically 10% from the measured ones, and within 25% four times in five, though small ones can be far off."}, "notes": ["The gradients are for atoms at rest. Vzz is the tensor's principal value of largest size. A coupling is the size of eQVzz/h, for the isotope's tabulated quadrupole moment Q (Stone, IAEA, INDC(NDS)-0833, 2021).", "The gradient at Ni is less sure than the known error says. In our repeats of gradients over 0.3 × 10²¹ V/m² that passed our other checks, our DFT code's and VASP's sizes differed by over a quarter at 17 of 48 sites of Ni and 12 of 44 of Ir, against 4% of all others."], "caution": "Some of these results are doubtful; see the notes after them.", "values": {"sites": {"Ni": {"Vzz_1e21_V_per_m2": -2.14, "asymmetry": 0.57, "isotope": "61Ni", "quadrupole_coupling_size_MHz": 8.37, "highest_NQR_line_MHz": 4.4}, "Zn": {"Vzz_1e21_V_per_m2": 3.1, "asymmetry": 0.07, "Vzz_axis": "towards a neighbouring P", "isotope": "67Zn", "quadrupole_coupling_size_MHz": 9.15, "highest_NQR_line_MHz": 2.74}, "P": {"Vzz_1e21_V_per_m2": 4.24, "asymmetry": 0.8}}}, "structure": {"cell": {"a": 5.739, "b": 6.275, "c": 5.3}, "sites": [["Ni", "8d", 0.2004, 0.0499, 0.0818], ["Zn", "4c", 0.0121, 0.25, 0.6654], ["P", "4c", 0.3707, 0.25, 0.3759]], "relaxed_in": "r²SCAN", "starting_structure": "a calculated one from the Alexandria database"}, "ground_state": {"method": "r²SCAN", "program": "our DFT code", "energy_above_hull_meV_per_atom": 30, "magnetic_order": "none"}, "notes_on_the_results": {"notes": ["Among the atoms of Zn, Vzz lies along 2 different directions.", "At Ni and P, a coarser mesh of k-points may change the gradient by up to a quarter, or by 0.04 × 10²¹ V/m² where it is small."]}, "run_times": {"this_property": ["Our DFT code, r²SCAN single point with electric field gradients, 2 runs (16 atoms): 13 s (490 k-points) and 21 s (1,008 k-points) on 16 vCPUs (AMD EPYC)."]}}